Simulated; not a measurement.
{"formula": "MnSnTeO6", "space_group": "P321", "property": "lattice thermal conductivity", "of": {"temperature_K": 600}, "method": {"name": "the phonons' Boltzmann equation with three-phonon, four-phonon and isotope scattering but none by spins, and wave-like tunnelling between branches, on forces from r²SCAN+U", "program": "The DFT code, phono3py 4.13 and FourPhonon 1.3, with our own scripts for the force constants", "known_error": "In our test of r²SCAN near 300 K on 44 crystals that are bonded in three dimensions, it lay typically 13% above single crystals' measured values and 50% above polycrystals', and one in ten was off by a factor of 2. None of those was a metal or a magnet, or held hydrogen."}, "notes": ["The crystal is taken as perfectly ordered, and any mixing of its elements on one kind of site, as in a solid solution, would usually lower the conductivity, and greatly if their masses differ widely.", "The conductivity is a mean over directions, for the perfect lattice as it is at 0 K, whether or not that survives to this temperature.", "The force constants were fitted to the forces in 52 randomly displaced supercells, with Born charges found by perturbation theory with PBEsol+U, on the crystal as relaxed in that, with a U of 3.9 eV on Mn.", "The strongest bonds set the cubic forces' share, which says little of a loosely held atom.", "The carriers' medians are weighted by the heat that each mode carries, and that of the free path needn't be the product of the other two. These medians follow whichever modes still carry the heat, so more scattering can raise them.", "Branches are counted from the lowest at each wavevector.", "The phonons' mesh has 225 wavevectors, and a listed mode's share of the heat is that of all its equivalent wavevectors together. The modes nearest Γ also stand for the longer waves that the mesh misses, so their shares, and those of the lowest frequencies, depend on the mesh.", "Tunnelling between branches is in the conductivity, and is left out of the shares of the heat and of the medians.", "An element's sites are numbered in the order in which the structure lists them.", "The heat capacity and the diffusivity too are the vibrations' alone.", "Wavevectors q are in the reciprocal axes of the conventional cell.", "The values leave out spin–orbit coupling.", "The remaining notes are on the crystal's structure and ground state.", "In our tests on oxides of divalent Mn or Ni, the gap in r²SCAN with a U was mostly too narrow, by up to 1.8 eV.", "r²SCAN+U can choose the wrong magnetic order, or give one to a crystal that really has none."], "caution": "The crystal's structure or ground state is in some doubt; see the notes after the results.", "structure": {"cell": {"a": 8.827, "c": 4.809}, "sites": [["Mn", "3e", 0.3722, 0, 0], ["Sn", "3f", 0.7006, 0, 0.5], ["Te", "1a", 0, 0, 0], ["Te", "2d", "1/3", "2/3", 0.4913], ["O", "6g", 0.0951, 0.2073, 0.2249], ["O", "6g", 0.1254, 0.5908, 0.2712], ["O", "6g", 0.2243, 0.4548, 0.7144]], "relaxed_in": "r²SCAN+U (U = 1.7 eV on Mn)", "starting_structure": "a calculated one from the Open Quantum Materials Database"}, "values": {"conductivity_W_per_m_K": 3.8, "conductivity_by_axis_W_per_m_K": {"a": 4.0, "b": 4.0, "c": 3.6}, "isotopically_pure_conductivity_W_per_m_K": 3.8, "conductivity_in_100_nm_grains_W_per_m_K": 2.7, "conductivity_by_axis_within_one_100_nm_grain_W_per_m_K": {"a": 2.8, "b": 2.8, "c": 2.7}, "frequency_below_which_heat_is_carried_in_100_nm_grains_cm-1": {"50%": 67, "90%": 170}, "percent_of_heat_by_the_lowest_three_branches_in_100_nm_grains": 71, "lattice_thermal_diffusivity_mm2_per_s": 1.2, "isochoric_heat_capacity_MJ_per_m3_K": 3.16, "heat_carriers": {"median_free_path_nm": 32, "median_speed_km_per_s": 3.0, "median_lifetime_ps": 9.2, "percent_of_heat_capacity_that_carries_half_the_heat": 0.37}, "frequency_below_which_heat_is_carried_cm-1": {"50%": 57, "90%": 120}, "percent_of_heat_by_frequency_cm-1": {"0 to 50": 32, "50 to 75": 41, "75 to 100": 10, "100 to 125": 7, "125 to 150": 2, "150 to 175": 1, "175 to 200": 1, "200 to 225": 1, "over 225": 5}, "percent_of_heat_by_branch": {"1": 26, "2": 26, "3": 28, "4": 3, "5": 2, "6": 2, "7 to 81": 13}, "modes_that_carry_the_most_heat": [{"branch": 3, "at": "q = (1/5, 0, 0)", "equivalent_wavevectors": 6, "frequency_cm-1": 57, "speed_km_per_s": 6.3, "lifetime_ps": 16, "percent_of_heat": 12.4}, {"branch": 2, "at": "q = (1/5, 0, 0)", "equivalent_wavevectors": 6, "frequency_cm-1": 30, "speed_km_per_s": 3.4, "lifetime_ps": 27, "percent_of_heat": 6.1}, {"branch": 1, "at": "q = (0, 1/5, 1/9)", "equivalent_wavevectors": 6, "frequency_cm-1": 36, "speed_km_per_s": 3.0, "lifetime_ps": 38, "percent_of_heat": 5.5}, {"branch": 2, "at": "q = (0, 1/5, 1/9)", "equivalent_wavevectors": 6, "frequency_cm-1": 39, "speed_km_per_s": 3.2, "lifetime_ps": 31, "percent_of_heat": 5.2}, {"branch": 3, "at": "q = (1/5, 0, 1/9)", "equivalent_wavevectors": 6, "frequency_cm-1": 70, "speed_km_per_s": 5.5, "lifetime_ps": 9.2, "percent_of_heat": 4.5}, {"branch": 3, "at": "q = (0, 0, 1/9)", "equivalent_wavevectors": 2, "frequency_cm-1": 42, "speed_km_per_s": 5.3, "lifetime_ps": 24, "percent_of_heat": 4.1}, {"branch": 1, "at": "q = (1/5, 0, 1/9)", "equivalent_wavevectors": 6, "frequency_cm-1": 35, "speed_km_per_s": 3.0, "lifetime_ps": 22, "percent_of_heat": 3.1}, {"branch": 1, "at": "q = (1/5, 0, 0)", "equivalent_wavevectors": 6, "frequency_cm-1": 28, "speed_km_per_s": 3.2, "lifetime_ps": 15, "percent_of_heat": 3.0}], "heat_capacity_weighted_anharmonic_linewidth_percent_of_frequency": 2.5, "cubic_forces_at_classical_thermal_displacements_percent_of_harmonic": 19, "four_phonon_percent_of_heat_carrying_phonons_scattering": 6, "tunnelling_percent_of_conductivity": 14}, "ground_state": {"method": "r²SCAN+U", "program": "dft", "energy_above_hull_meV_per_atom": 0, "magnetic_order": "ferrimagnetic", "kind_of_order_is_decided_in_this_method": false}, "notes_on_the_results": {"notes": ["The forces are those of the ferrimagnetic state that was calculated, at 0 K. Its spins then have less symmetry than the crystal, so the fit averages the force constants over their domains, and misses the harmonic forces by 0.3%. Heat that the spins carry is left out, and so is their scattering of phonons. That scattering would lower the lattice's part, above all where the spins are disordered. In our test at 300 K, MnF₂, MnO and MnTe, and NiO and Fe₂O₃ with a U, came out at 0.7 to 1.4 times their measured conductivities, but Cr₂O₃ at 3.4 times.", "The conductivity would be 5% higher without four-phonon scattering, and unchanged in the relaxation-time approximation.", "Our own correction for the longest sound waves, which phono3py's mesh samples poorly, gives 17% of the conductivity.", "The grains' walls are taken to scatter every phonon. The conductivity in grains includes 0.53 W/(m K) of tunnelling, which was calculated again with the walls' scattering added to the modes' widths. The values by axis within one grain include tunnelling.", "Tunnelling isn't calculated again for the mean values without four-phonon scattering and with one isotope of each element, but is held at 0.53 W/(m K).", "By the fitted force constants, the lowest optical mode at Γ is 111 cm⁻¹, moving the atoms mostly perpendicular to c, with 53% of its kinetic energy on Sn, 30% on Te (22% on Te2) and 14% on O; and the lowest mode of the waves that double the cell, at M, is 64 cm⁻¹, moving the atoms mostly along c, with 38% of its kinetic energy on Sn, 30% on Te (22% on Te1) and 24% on O (13% on O1). A mode can be low because its atoms are heavy, so these shares needn't show which atom is held most loosely.", "A separate calculation of its harmonic spectrum, by frozen waves, found no imaginary mode at its own wavevectors.", "The remaining notes are on the crystal's structure and ground state.", "The magnetic order is undecided, since the lowest states are too close to rank with confidence.", "The gap depends on the order: in r²SCAN+U and on the same k-points, another state, with opposed spins and no net moment, has a gap that is 0.23 eV wider."]}, "run_times": {"this_property": ["Drawing of randomly displaced supercells: 3 s on 4 vCPUs (Intel Xeon).", "r²SCAN+U single point, 32 runs (spin-polarised): from 21 s (108 atoms, 4 k-points) to 2.0 min (135 atoms, 2×2×2 k-mesh) on 16 vCPUs, summing to 32 min.", "r²SCAN+U single point, 19 runs (spin-polarised): from 59 s (108 atoms, 4 k-points) to 5.0 min (81 atoms, 18 k-points) on 4 vCPUs, summing to 42 min.", "r²SCAN+U single point, 5 runs (spin-polarised): from 4 s (135 atoms, 4 k-points) to 5 s (135 atoms, 9 k-points) on one H100 GPU, summing to 22 s.", "PBEsol+U single point, 2 runs (27 atoms, spin-polarised): 29 s (36 k-points) and 82 s (144 k-points) on 4 vCPUs (Intel Xeon 6975P-C).", "PBEsol+U relaxation (27 atoms, 72 k-points, spin-polarised, 5 steps): 5 s on one H100 GPU.", "PBEsol+U single point with band energies (27 atoms, 144 k-points, bands at 110 k-points, spin-polarised): 60 s on 16 vCPUs (AMD EPYC).", "PBEsol+U single point with band energies (27 atoms, 144 k-points, bands at 5 k-points, spin-polarised): 85 s on 4 vCPUs (Intel Xeon 6975P-C).", "PBEsol+U DFPT permittivity and Born charges with their ground state (27 atoms, 84 k-points, further k-points of its own for the field's response, spin-polarised): 3.6 min on 16 vCPUs (AMD EPYC).", "phono3py and FourPhonon, phonon Boltzmann transport with three-phonon scattering and randomly sampled four-phonon processes, after a fit of force constants to given forces (27 atoms, 225 three-phonon q-points): 4.8 min on 16 vCPUs (Intel Xeon).", "Together these used 14 vCPU-hours and 27 s of an H100."]}}